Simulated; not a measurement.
{"series": "The residual resistivity of Ru2Al3 (Os2Al3 type) with defects, about 6 for each 100 of all the crystal's sites", "what_changes": "the defect", "about": "These values are gathered from the members' own records, and the series may have further members that aren't given here. A pair of members is compared in the methods that have both. The methods disagree on it if two put it in opposite orders, each by more than any stated margin, and it's otherwise too close to tell if one is within that margin. Signs are counted likewise. A percentage is null where the mean size is within the margin. Agreement between methods doesn't show that they're right.", "quantities": [{"quantity": "the residual resistivity, in µΩ·cm", "methods_and_checks": [{"for": ["Al on sites of Ru", "Cl on sites of Al", "F on sites of Ru", "Ru on sites of Al", "vacancies on sites of Al", "vacancies on sites of Ru"], "about": "The Kubo–Greenwood formula on plane-wave DFT in VASP, with our own extrapolation from an added scattering rate η to none, in three random supercells of about 200 sites, with their atoms at rest after relaxations by a learned potential and then PBEsol. The cells' scatter leaves a value unsure by several per cent or more, in all the methods alike, so close members' order is unsure. We didn't calculate whether a crystal would hold so much disorder. We compared about 680 of our results with about 3 defects for each 100 sites, in PBEsol, with the dilute limit by another method and program, which they needn't match exactly. In hosts with ample carriers, about 530 defects with no spin gave a median of 0.99 times that limit, with four fifths between 0.78 and 1.22 times, and all between 0.3 and 2.5. Another 70 weak scatterers, whose limit is under 5 µΩ·cm, gave 0.8 to 2.3 times, and 34 that were run with spin 0.2 to 1.9. In semimetals and other hosts with few carriers, 46 gave 0.1 to 3.3 times. That leaves out the cases that we call unresolved and ten whose guests lay in another place, and no larger amount was compared. The functionals share these errors, so their spread is no bound on them. This method narrowly passed its lab check on crystals. r²SCAN (or PBEsol, for three with moments) was off by a factor of 1.32 on average, where our limit for passing is 1.35, against the measured residual resistivities of 21 crystals with 2 to 26% of vacancies or solutes. It gave 0.6 to 1.3 times the measured value, but 3.5 times for one nitride whose perfect crystal is unstable. It put in the right order all ten pairs that differ only in amount, and whose measured values differ by over 20%. None had interstitials or exchanged atoms, and none was of NiAl, TiN, Ru, Mo, Rh or Ir."}, {"for": ["C between the sites", "N between the sites", "O between the sites"], "about": "The Kubo–Greenwood formula on plane-wave DFT in VASP, with our own extrapolation from an added scattering rate η to none, in three random supercells of about 200 sites, with their atoms at rest after relaxations by a learned potential and then PBEsol. That potential alone chose the place between the sites. The cells' scatter leaves a value unsure by several per cent or more, in all the methods alike, so close members' order is unsure. We didn't calculate whether a crystal would hold so much disorder. We compared about 680 of our results with about 3 defects for each 100 sites, in PBEsol, with the dilute limit by another method and program, which they needn't match exactly. In hosts with ample carriers, about 530 defects with no spin gave a median of 0.99 times that limit, with four fifths between 0.78 and 1.22 times, and all between 0.3 and 2.5. Another 70 weak scatterers, whose limit is under 5 µΩ·cm, gave 0.8 to 2.3 times, and 34 that were run with spin 0.2 to 1.9. In semimetals and other hosts with few carriers, 46 gave 0.1 to 3.3 times. That leaves out the cases that we call unresolved and ten whose guests lay in another place, and no larger amount was compared. The functionals share these errors, so their spread is no bound on them. This method narrowly passed its lab check on crystals. r²SCAN (or PBEsol, for three with moments) was off by a factor of 1.32 on average, where our limit for passing is 1.35, against the measured residual resistivities of 21 crystals with 2 to 26% of vacancies or solutes. It gave 0.6 to 1.3 times the measured value, but 3.5 times for one nitride whose perfect crystal is unstable. It put in the right order all ten pairs that differ only in amount, and whose measured values differ by over 20%. None had interstitials or exchanged atoms, and none was of NiAl, TiN, Ru, Mo, Rh or Ir."}], "members": [{"member": "Al on sites of Ru", "r²SCAN": 196.0, "PBEsol": 193.0, "LDA": 192.0}, {"member": "C between the sites", "r²SCAN": 187.0, "PBEsol": 180.0, "LDA": 175.0}, {"member": "Cl on sites of Al", "r²SCAN": 264.0, "PBEsol": 248.0, "LDA": 247.0}, {"member": "F on sites of Ru", "note": "In the relaxation up to 13 of a cell's atoms on sites moved by over 0.6 Å, so many of its defects may have changed their form, and the name says only how they began. A relaxation stopped early, with forces of up to 0.26 eV/Å and pressures of up to 0.3 GPa.", "r²SCAN": 185.0, "PBEsol": 173.0, "LDA": 172.0}, {"member": "N between the sites", "note": "In r²SCAN, PBEsol and LDA the cells differ so much that the value is over 15% unsure. In r²SCAN the cells have so few levels near the Fermi level that the extrapolation is doubtful. Above about 300 µΩ·cm, localisation and the functionals' too small gaps matter, so the true value may be far higher.", "r²SCAN": 326.0, "PBEsol": 313.0, "LDA": 310.0}, {"member": "O between the sites", "note": "In PBEsol and LDA the cells differ so much that the value is over 15% unsure. A cell changed its shape by 4%, which a film's surroundings might not allow.", "r²SCAN": 77.5, "PBEsol": 85.0, "LDA": 85.2}, {"member": "Ru on sites of Al", "note": "In PBEsol and LDA the cells differ so much that the value is over 15% unsure. Its moments began parallel, and its electrons' spins never flip. Unaligned moments or spin–orbit coupling could raise the value. r²SCAN tends to overestimate metals' moments. ", "PBEsol": 182.0, "r²SCAN": 198.0, "LDA": 180.0}, {"member": "vacancies on sites of Al", "r²SCAN": 99.2, "PBEsol": 92.6, "LDA": 91.2}, {"member": "vacancies on sites of Ru", "r²SCAN": 117.0, "PBEsol": 115.0, "LDA": 114.0}], "agreement": {"margin": 2.0, "all methods": {"on_each_member's_sign": {"agree": 9, "disagree": 0}, "on_each_pair's_order": {"agree": 33, "disagree": 0, "too_close_to_tell": 3}}, "PBEsol against r²SCAN": {"on_each_member's_sign": {"agree": 9, "disagree": 0}, "on_each_pair's_order": {"agree": 33, "disagree": 0, "too_close_to_tell": 3}, "mean_difference": -7.57, "mean_absolute_difference_as_percent_of_the_mean_size": 5.0, "mean_absolute_difference_in_changes_between_members_as_percent_of_their_mean_size": 9.7}, "LDA against r²SCAN": {"on_each_member's_sign": {"agree": 9, "disagree": 0}, "on_each_pair's_order": {"agree": 34, "disagree": 0, "too_close_to_tell": 2}, "mean_difference": -9.26, "mean_absolute_difference_as_percent_of_the_mean_size": 6.0, "mean_absolute_difference_in_changes_between_members_as_percent_of_their_mean_size": 10.5}}}]}